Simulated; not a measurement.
{"formula": "Rb2Na2HgAs2", "space_group": "R-3m", "property": "spin–orbit splittings at the band edges", "method": {"name": "r²SCAN with spin–orbit coupling", "program": "dft", "known_error": "In our tests on 11 semiconductors with no atom heavier than tellurium, r²SCAN's split-off energies were typically 5% under the measured ones (in Carrier and Wei, arXiv:cond-mat/0403409), while its gaps are usually too narrow, and its spin splittings have had only one test against measurement (Sakano et al., arXiv:1205.3005)."}, "notes": ["The bands, and so the gap, were made self-consistent with spin–orbit coupling, with no atom moved.", "The crystal has an inversion, which with time reversal keeps every level twofold, so no band's spins are split.", "The remaining notes are on the crystal's structure and ground state.", "Without spin–orbit coupling, a narrow gap in r²SCAN+rVV10 of a compound of Sb, Te, Hg or Tl can be too wide as well as too narrow."], "values": {"r²SCAN_gap_without_the_coupling_eV": 0.97, "r²SCAN_gap_with_the_coupling_eV": 0.88, "valence_top_at": "Γ", "conduction_bottom_at": "Γ", "valence_spin_splitting_meV": 0, "valence_spin_splitting_coefficient_α_eV_Å": 0, "conduction_spin_splitting_meV": 0, "conduction_spin_splitting_coefficient_α_eV_Å": 0}, "structure": {"cell": {"a": 5.351, "c": 29.532}, "sites": [["Rb", "6c", 0, 0, 0.2039], ["Na", "6c", 0, 0, 0.3892], ["Hg", "3a", 0, 0, 0], ["As", "6c", 0, 0, 0.0835]], "relaxed_in": "r²SCAN+rVV10", "starting_structure": "a calculated one from the Open Quantum Materials Database"}, "ground_state": {"method": "r²SCAN+rVV10", "program": "dft", "energy_above_hull_meV_per_atom": 49, "magnetic_order": "none"}, "notes_on_the_results": {"notes": ["Without the coupling, neither edge is a threefold level that lies clear of the other bands, so no split-off energy is given."]}, "run_times": {"this_property": ["r²SCAN single point, 2 runs (7 atoms): 8 s (49 k-points) and 12 s (196 k-points) on 4 vCPUs (Intel Xeon).", "r²SCAN single point with band energies, 2 runs (7 atoms, 108 k-points): 13 s (bands at 31 k-points) and 19 s (bands at 68 k-points) on 4 vCPUs (Intel Xeon).", "r²SCAN+SOC single point with band energies (7 atoms, 64 k-points, with a search for the band edges over many further k-points): 11 s on 16 vCPUs (Intel Xeon).", "Together these used 6.4 vCPU-minutes."]}}